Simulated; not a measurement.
{"formula": "CrVO4", "space_group": "P2/c", "property": "effective masses", "method": {"name": "r²SCAN+U without spin–orbit coupling or phonons, as the bare bands' conductivity masses, averaged over each edge's carriers at 300 K", "program": "The DFT code and BoltzTraP2 26.3.1"}, "notes": ["A carrier's mass is the harmonic mean over directions.", "The distance to the next band is the least at one k-point, among the states within 0.1 eV of the edge.", "The moments are held in their order, which a real crystal may have lost at 300 K. Another order, even of nearly the same energy, can halve or double a heavy mass.", "These masses can depend strongly on the U, and with the same U two codes differed by a quarter in one of our tests. Real carriers in such a crystal may hop as small polarons, which are left out.", "The remaining notes are on the crystal's structure and ground state.", "In our tests on oxides, the gap in r²SCAN with a U missed measured ones by 0.5 eV on average, and was about as often too wide as too narrow.", "r²SCAN+U can choose the wrong magnetic order, or give one to a crystal that really has none."], "caution": "Some of these results are doubtful; see the notes after them.", "structure": {"cell": {"a": 4.419, "b": 5.454, "c": 4.787, "beta": 89.85}, "sites": [["Cr", "2e", 0, 0.154, 0.25], ["V", "2f", 0.5, 0.6702, 0.25], ["O", "4g", 0.2406, 0.1235, 0.593], ["O", "4g", 0.277, 0.3857, 0.0703]], "relaxed_in": "r²SCAN+U (U = 1 eV on Cr and 1 eV on V)", "starting_structure": "a calculated one from the Alexandria database"}, "values": {"electron_mass_mₑ": 1.6, "electron_masses_by_direction_mₑ": {"at 9° from c": 1.1, "along b": 1.9, "at 9° from the normal to the bc plane": 2.5}, "electron_density_of_states_mass_mₑ": 1.5, "effective_density_of_conduction_states_at_300_K_per_cm3": 4.5e+19, "distance_to_the_next_conduction_band_of_its_spin_eV": 0.08, "hole_mass_mₑ": 5.1, "hole_masses_by_direction_mₑ": {"at 21° from the normal to the bc plane": 2.2, "at 21° from c": 11, "along b": 26}, "hole_density_of_states_mass_mₑ": 11, "effective_density_of_valence_states_at_300_K_per_cm3": 8.6e+20, "distance_to_the_next_valence_band_of_its_spin_eV": 0.12}, "ground_state": {"method": "r²SCAN+U", "program": "dft", "energy_above_hull_meV_per_atom": 46, "magnetic_order": "antiferromagnetic"}, "notes_on_the_results": {"notes": ["The gap of these bands, 1.08 eV, is well under HSE06's, 2.17, but HSE06 can overstate the gaps of such compounds, so either may be the nearer.", "The magnetic cell is twice as large as the crystal's primitive cell. That folds the bands, so the next band can be the same one, brought from another wavevector.", "The remaining notes are on the crystal's structure and ground state.", "The crystal lies 46 meV per atom above another structure of this formula, a measured one (COD 1537316) in space group Cmcm."], "on_the_method": {"known_error": "We have no test on magnets or on bands as narrow as its holes', whose masses depend strongly on the functional and the U, and whose real carriers often hop as small polarons."}}, "run_times": {"this_property": ["r²SCAN+U single point with band energies, 6 runs (24 atoms, 192 k-points, spin-polarised): from 43 s (bands at 268 k-points) to 2.1 min (bands at 72 k-points) on 16 vCPUs, summing to 6.5 min.", "BoltzTraP2, band interpolation and Boltzmann transport (24 atoms, 16 bands, 604 irreducible k-points): 10 s on 4 vCPUs (AMD EPYC).", "Together these used 1.7 vCPU-hours."]}}